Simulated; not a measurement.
{"formula": "Hf9Mo4Ge", "space_group": "P6_3/mmc", "property": "electric field gradients and quadrupole couplings", "method": {"name": "r²SCAN", "program": "dft", "known_error": "In our tests on 74 crystals, 83 quadrupole couplings of various elements lay typically 10% from the measured ones, and within 25% four times in five, though small ones can be far off."}, "notes": ["The gradients are for atoms at rest. Vzz is the tensor's principal value of largest size. A coupling is the size of eQVzz/h, for the isotope's tabulated quadrupole moment Q (Stone, IAEA, INDC(NDS)-0833, 2021). A site's number counts its element's sites in the structure's order.", "Spin–orbit coupling is left out, which can move the gradients at and beside Hf. In our tests it moved some heavy elements' by next to nothing, and Bi's in Bi₂Se₃ by over half."], "caution": "Some of these results are doubtful; see the notes after them.", "values": {"sites": {"Hf1": {"Vzz_1e21_V_per_m2": -31.7, "asymmetry": 0.03, "isotope": "177Hf", "quadrupole_coupling_size_MHz": 2586, "highest_NQR_line_MHz": 554}, "Hf2": {"Vzz_1e21_V_per_m2": -13.5, "asymmetry": 0.84, "isotope": "177Hf", "quadrupole_coupling_size_MHz": 1102, "highest_NQR_line_MHz": 218}, "Mo1": {"Vzz_1e21_V_per_m2": 7.09, "asymmetry": 0.0, "isotope": "95Mo", "quadrupole_coupling_size_MHz": 3.77, "highest_NQR_line_MHz": 1.13}, "Mo2": {"Vzz_1e21_V_per_m2": 3.12, "asymmetry": 0.73, "isotope": "95Mo", "quadrupole_coupling_size_MHz": 1.66, "highest_NQR_line_MHz": 0.46}, "Ge": {"Vzz_1e21_V_per_m2": -5.55, "asymmetry": 0.0, "Vzz_axis": "along c", "isotope": "73Ge", "quadrupole_coupling_size_MHz": 26.3, "highest_NQR_line_MHz": 4.38}}}, "structure": {"cell": {"a": 8.658, "c": 8.666}, "sites": [["Hf", "6h", 0.5391, 0.0782, 0.25], ["Hf", "12k", 0.1967, 0.3934, 0.044], ["Mo", "2a", 0, 0, 0], ["Mo", "6h", 0.8906, 0.7812, 0.25], ["Ge", "2c", "1/3", "2/3", 0.25]], "relaxed_in": "r²SCAN", "starting_structure": "a calculated one from the Materials Project"}, "ground_state": {"method": "r²SCAN", "program": "dft", "energy_above_hull_meV_per_atom": 0, "magnetic_order": "none"}, "notes_on_the_results": {"notes": ["By Löwdin's projections, Ge's p orbital along the axis of Vzz holds 1.18 electrons, and the two across it 1.12 each on average. These counts move charge from anions to cations, so they compare only between sites with like neighbours, and to about 0.03 electron. In our tests an imbalance of under 0.2 electron followed the gradient poorly.", "At Hf1, Hf2, Mo1 and Mo2, a coarser mesh of k-points may change the gradient by up to a quarter, or by 0.04 × 10²¹ V/m² where it is small.", "Where the asymmetry is near 1, Vzz's sign and axis say little."]}, "run_times": {"this_property": ["r²SCAN single point with electric field gradients, 2 runs (28 atoms): 26 s (5×5×5 k-mesh) and 36 s (6×6×6 k-mesh) on 16 vCPUs (AMD EPYC).", "r²SCAN single point (28 atoms, 6×6×6 k-mesh): 59 s on 16 vCPUs (AMD EPYC).", "Together these used 32 vCPU-minutes."]}}